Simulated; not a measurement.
{"formula": "LaNiP", "space_group": "P6_3/mmc", "property": "vacancy", "of": {"defect": "P vacancy", "charge": 0}, "method": {"name": "r²SCAN supercell, relaxed in a fixed cell", "program": "dft", "known_error": "In 25 pure metals the vacancy's energy was 0.3 eV from the measured one on average and up to 1.1 eV off; no alloy or metallic compound was checked, and of magnetic compounds only two oxides, whose O vacancies were 0.3 and 0.9 eV too high."}, "notes": ["It is in a supercell of 84 atoms that repeats every 10.6 Å.", "In the compound the chemical potential of P is at most its element's, and wherever it is lower, the vacancy costs less by as much."], "values": {"formation_energy_with_its_atom_put_in_its_element_eV": 4.5, "the_same_with_no_atom_moved_eV": 4.69, "element_as": "black P (space group Cmce; measured enthalpies usually start from red P or else from white P, which lies higher)", "change_of_net_moment_muB": 0.0}, "structure": {"cell": {"a": 4.014, "c": 16.477}, "sites": [["La", "2a", 0, 0, 0], ["La", "2b", 0, 0, 0.25], ["Ni", "4f", "1/3", "2/3", 0.1236], ["P", "4f", "1/3", "2/3", 0.6255]], "relaxed_in": "r²SCAN", "starting_structure": "a calculated one from the Materials Project"}, "ground_state": {"method": "r²SCAN", "program": "dft", "energy_above_hull_meV_per_atom": 11, "magnetic_order": "none"}, "notes_on_the_results": {"notes": ["Relaxing moves the nearest atoms: 3 Ni by 0.25 Å outwards.", "A learned potential (PET-OMat) gave DFT its first guess, and found no other low minimum by pushing the atoms around this vacancy.", "The remaining notes are on the crystal's structure and ground state.", "The crystal lies 11 meV per atom above another structure of this formula, in space group P6_3/mmc too but with its atoms arranged differently."]}, "run_times": {"this_property": ["The learned potential PET-OMat, relaxations of a supercell with a vacancy (83 atoms, 1 defect position): 31 s on 16 vCPUs (Intel Xeon).", "r²SCAN relaxation in a fixed cell, 2 runs (18 k-points): 2.3 min (84 atoms, 4 steps) and 2.5 min (83 atoms, 5 steps) on 16 vCPUs (Intel Xeon).", "r²SCAN single point, 5 runs: from 22 s (12 atoms, 1,008 k-points) to 5.7 min (83 atoms, 144 k-points) on 16 vCPUs (Intel Xeon), summing to 17 min.", "r²SCAN single point (12 atoms, 126 k-points): 19 s on 4 vCPUs (Intel Xeon).", "Together these used 5.9 vCPU-hours.", "Its runs, timed or not, include those on the perfect crystal, but not any shared ones behind its element's energy."]}}